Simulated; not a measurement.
{"formula": "YPd4Ga2Al", "space_group": "R-3m", "property": "electric field gradients and quadrupole couplings", "method": {"name": "r²SCAN", "program": "our DFT code", "known_error": "In our tests on 74 crystals, 83 quadrupole couplings of various elements lay typically 10% from the measured ones, and within 25% four times in five, though small ones can be far off."}, "notes": ["The gradients are for atoms at rest. Vzz is the tensor's principal value of largest size. A coupling is the size of eQVzz/h, for the isotope's tabulated quadrupole moment Q (Stone, IAEA, INDC(NDS)-0833, 2021). A site's number counts its element's sites in the structure's order."], "caution": "Some of these results are doubtful; see the notes after them.", "structure": {"cell": {"a": 4.298, "c": 25.002}, "sites": [["Y", "3a", 0, 0, 0], ["Pd", "6c", 0, 0, 0.1345], ["Pd", "6c", 0, 0, 0.4022], ["Ga", "6c", 0, 0, 0.2459], ["Al", "3b", 0, 0, 0.5]], "relaxed_in": "r²SCAN", "starting_structure": "a calculated one from the Alexandria database"}, "values": {"sites": {"Y": {"Vzz_1e21_V_per_m2": -2.33, "asymmetry": 0.0}, "Pd1": {"Vzz_1e21_V_per_m2": 0.34, "asymmetry": 0.0, "isotope": "105Pd", "quadrupole_coupling_size_MHz": 5.43, "highest_NQR_line_MHz": 1.63}, "Pd2": {"Vzz_1e21_V_per_m2": 4.39, "asymmetry": 0.0, "isotope": "105Pd", "quadrupole_coupling_size_MHz": 70.1, "highest_NQR_line_MHz": 21.0}, "Ga": {"Vzz_1e21_V_per_m2": 6.6, "asymmetry": 0.0, "isotope": "69Ga", "quadrupole_coupling_size_MHz": 27.3, "highest_NQR_line_MHz": 13.6}, "Al": {"Vzz_1e21_V_per_m2": -0.26, "asymmetry": 0.0, "Vzz_axis": "along c (towards a neighbouring Pd)", "isotope": "27Al", "quadrupole_coupling_size_MHz": 0.908, "highest_NQR_line_MHz": 0.272}}}, "ground_state": {"method": "r²SCAN", "program": "our DFT code", "energy_above_hull_meV_per_atom": 62, "magnetic_order": "none"}, "notes_on_the_results": {"notes": ["By Löwdin's projections, Al's p orbital along the axis of Vzz holds 0.66 electrons, and the two across it 0.72 each on average. These counts move charge from anions to cations, so they compare only between sites with like neighbours, and to about 0.03 electron. In our tests an imbalance of under 0.2 electron followed the gradient poorly.", "The gradient at Pd1 and Pd2 is what is left of large parts that cancel. In our repeats of gradients over 0.3 × 10²¹ V/m² that passed our other checks, our DFT code's and VASP's sizes differed by over a quarter at 3 of 36 sites of Pd and 12 of 55 of Pt.", "At Y, Pd1, Pd2 and Ga, a coarser mesh of k-points may change the gradient by up to a quarter, or by 0.04 × 10²¹ V/m² where it is small."]}, "run_times": {"this_property": ["Our DFT code, r²SCAN single point with electric field gradients (8 atoms, 3,200 k-points): 14 s on 16 vCPUs (AMD EPYC).", "Our DFT code, r²SCAN single point with electric field gradients (8 atoms, 1,350 k-points): 19 s on 4 vCPUs (AMD EPYC).", "Our DFT code, r²SCAN single point (8 atoms, 722 k-points): 28 s on 4 vCPUs (Intel Xeon).", "Together these used 6.9 vCPU-minutes."]}}